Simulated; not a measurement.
{"material": "amorphous HfO₂", "defect": "interstitial Ag", "method": "These results are calculated by density functional theory, in the hybrid HSE06 unless a key names another functional. The film is modelled by 6 periodic cells, with no surface, which were chosen from 12 for a low energy and a wide gap. First the learned potential PET-MAD-S 1.6 quenched them from the melt at about 70 K/ps, with springs to keep hot anions from pairing. r²SCAN then aged each by keeping whichever of over 100 local disturbances lowered it, and r²SCAN+rVV10 relaxed it to zero stress. Plain r²SCAN then relaxed its atoms once more. Each site is a random hollow of a cell. The film only relaxes about the defect, and isn't melted or annealed with it, so an impurity that was there during growth may be bonded otherwise. The search can move the defect by a bond or more, and to another place at each charge. Our plane-wave PAW DFT code relaxed each charge at fixed volume and spin, first in r²SCAN (500 eV) from distorted starts and from the neighbouring charges' structures, and then in HSE06 (450 eV) from the best of those, and at some sites also from the bond that two holes make in the cell with nothing added, at Γ. Spin–orbit coupling and zero-point motion are left out. Charged cells have Kumagai and Oba's correction, and vertical levels that of Gake et al., both in our own code, with the film's dielectric constants from perturbation theory in r²SCAN, at Γ in one to three of its cells. A carrier that is trapped away from the defect gets a point charge of its own, even in a neutral cell. Where such a neutral has one pair and no spin, the defect's point charge is shifted by the dipole of the ions' moves. With a distant carrier the correction is rough, and can be off by more than the error stated below.", "known_error": "In our tests, mostly on vacancies, H and main-group guests in oxides and nitrides, a site's thermodynamic level in HSE06 moved by 0.05 eV in VASP at the same structures (root mean square), by 0.2 in a cell four times as large, and by 0.2 with 60% more starts, which moved a mean of six sites by 0.1. Most hardly moved, and a few by 1 eV or more. Those starts moved HSE06's vertical levels by 0.4 eV, and formation energies in both HSE06 and r²SCAN by 0.2, apart from two sites in Si₃N₄. Where we compared them, HSE06's gaps of such cells lay from about 1.5 eV under measured ones (SiO₂ and AlN) to about 1 over (Nb₂O₅), so whether a level near an edge is in a real film's gap isn't settled.", "check_against_measurements": "In HSE06, eleven vertical levels in amorphous oxides were 0.9 eV from measured absorption, photoemission and detrapping energies (root mean square), which misses our bar of 0.6, though an absorption also has the attraction that these leave out. The error in a change was 1.2 eV, against 2.1 for predicting none. HSE06's thermodynamic levels in two silicate glasses failed against redox potentials in melts: under 80% of pairs were in order, and changes were worse than predicting none. A melt compensates each charge and these cells don't, and the errors follow the defect's charge, by about 1 eV for each unit.", "definitions": "A level is the Fermi level at which two relaxed charges are equal in energy, whatever barrier lies between them. A vertical level keeps the atoms of its first charge, and has no attraction between electron and hole. Each method's edges are its own highest filled and lowest empty levels of the same cell with nothing added. They can be tail states, and they and the film's own traps can lie on the miscoordinated atoms that a fast quench leaves. U is the level at which a charge gains an electron less that at which it loses one. It is given only at sites where every carrier is on or beside the defect, and the spin on the Ag changes in both steps with no bond between anions made or broken, so its mean needn't be the difference of the mean levels. A carrier counts as spread if under about half of it lies in a sphere of 15 atoms' volume. So small a cell can't hold a shallow, hydrogen-like state. A state with no unpaired electron is spin-restricted. Each method has its own state of each charge, which is the lowest that it found before any correction, except that one with a spread carrier has to be 0.7 eV lower to count, and one with a carrier trapped elsewhere 0.5 eV. Charges that weren't tried can be lower, as the film itself can trap further carriers. A bond is any contact within 0.45 Å of the covalent radii's sum that no third atom bridges at over 80°. But two cations, or two anions, that have two N or O neighbours in common count as bonded only if they share a filled orbital near the gap. Formation energies have the Fermi level at the method's own valence edge, and exchange atoms with fcc Ag. They leave out what the glass itself gained, where undoing the defect shows a gain. If the Ag held all the change, its formal valence would be the charge. An atom's spin or share is that in its Voronoi cell. Where a state lists contacts between the film's cations, two that have an N or O neighbour in common appear only if they share a filled orbital near the gap. A real bond can be missing from that list.", "charges_tried": ["+3", "+2", "+1", "0", "−1"], "site": "5 of 6", "place_angstrom": [4.06, 6.19, 9.13], "the_host_cells_atoms_by_number_of_bonds_in_r2scan": {"Hf": {"5": 1, "6": 17, "7": 16, "8": 1, "9": 1}, "O": {"2": 2, "3": 48, "4": 22}}, "structure_before_relaxing_made_from_the_r2scan_host": {"lattice_angstrom": [[11.121, 0.202, -0.323], [0.203, 11.042, -0.149], [-0.323, -0.149, 10.817]], "positions_angstrom": {"Hf1": [4.98, 5.27, 3.17], "Hf2": [10.66, 5.91, 9.07], "Hf3": [10.78, 9.32, 4.62], "Hf4": [8.72, 0.39, 9.89], "Hf5": [2.32, 7.56, 9.04], "Hf6": [1.1, 0.61, 3.82], "Hf7": [5.89, 2.84, 9.09], "Hf8": [9.4, 3.11, 7.99], "Hf9": [2.0, 3.44, 8.98], "Hf10": [10.93, 4.09, 4.29], "Hf11": [3.6, 10.79, 1.56], "Hf12": [7.27, 9.58, 3.83], "Hf13": [7.41, 6.51, 8.43], "Hf14": [3.95, 2.83, 0.96], "Hf15": [3.06, 3.45, 5.33], "Hf16": [5.07, 8.08, 0.46], "Hf17": [4.77, 7.04, 6.09], "Hf18": [9.9, 5.91, 1.85], "Hf19": [1.32, 6.04, 6.31], "Hf20": [1.15, 1.34, 0.29], "Hf21": [9.69, 2.65, 1.61], "Hf22": [2.74, 8.35, 3.7], "Hf23": [10.43, 8.99, 8.41], "Hf24": [6.66, 0.23, 1.15], "Hf25": [2.11, 5.66, 0.87], "Hf26": [8.87, 1.4, 5.24], "Hf27": [3.83, 10.67, 5.91], "Hf28": [0.79, 0.04, 7.75], "Hf29": [7.2, 9.42, 6.94], "Hf30": [5.41, 1.33, 4.02], "Hf31": [8.52, 8.48, 0.38], "Hf32": [6.93, 5.32, 0.62], "Hf33": [4.43, 10.72, 9.2], "Hf34": [6.43, 3.91, 5.71], "Hf35": [0.59, 8.79, 1.26], "Hf36": [8.18, 6.65, 5.09], "O37": [8.67, 4.35, 1.07], "O38": [10.14, 7.97, 1.64], "O39": [5.57, 1.1, 10.1], "O40": [9.6, 5.77, 3.84], "O41": [1.12, 7.64, 5.08], "O42": [0.56, 7.69, 10.29], "O43": [5.56, 6.47, 1.66], "O44": [5.19, 10.17, 0.38], "O45": [9.01, 8.42, 4.2], "O46": [1.25, 2.38, 4.8], "O47": [3.94, 3.25, 9.78], "O48": [5.96, 7.8, 7.59], "O49": [0.91, 9.47, 3.23], "O50": [6.46, 4.76, 9.46], "O51": [1.7, 5.43, 9.55], "O52": [2.92, 0.15, 7.9], "O53": [0.31, 6.98, 7.92], "O54": [10.58, -0.02, 9.11], "O55": [3.12, 10.57, 3.61], "O56": [3.07, 6.75, 7.3], "O57": [9.07, 7.45, 9.44], "O58": [3.5, 6.95, 0.02], "O59": [9.49, 2.67, 3.74], "O60": [3.82, 1.52, 5.39], "O61": [0.0, 3.83, 8.78], "O62": [4.81, 3.33, 3.99], "O63": [5.56, 10.47, 4.6], "O64": [1.73, 7.18, 2.15], "O65": [0.06, 5.55, 0.54], "O66": [4.97, 1.23, 2.02], "O67": [7.13, 9.21, 1.81], "O68": [4.55, 5.03, 5.66], "O69": [10.21, 1.58, 6.78], "O70": [8.44, 3.38, 6.28], "O71": [6.57, 8.01, 5.03], "O72": [6.51, 7.24, 10.26], "O73": [10.36, 2.31, -0.39], "O74": [5.53, 10.49, 7.42], "O75": [10.8, 5.14, 6.0], "O76": [7.87, 2.03, 8.84], "O77": [2.0, 3.34, 0.27], "O78": [7.16, 0.42, 3.14], "O79": [8.53, 7.67, 6.91], "O80": [7.39, 10.06, 10.35], "O81": [1.75, 4.89, 4.66], "O82": [3.7, 8.69, 5.56], "O83": [8.36, -1.0, 8.35], "O84": [6.99, 5.67, 6.59], "O85": [2.42, 1.56, 2.18], "O86": [3.38, 4.58, 2.01], "O87": [4.05, 6.82, 4.01], "O88": [1.18, 1.61, 9.02], "O89": [6.84, 5.29, 4.09], "O90": [5.77, 3.83, 1.31], "O91": [3.92, 8.78, 2.04], "O92": [2.39, 3.99, 7.09], "O93": [8.87, 5.04, 8.53], "O94": [8.27, 1.39, 0.86], "O95": [10.12, 9.84, -0.04], "O96": [8.08, 10.58, 5.48], "O97": [11.11, 1.24, 1.8], "O98": [1.44, 9.28, 8.47], "O99": [1.82, 10.35, 0.72], "O100": [5.49, 3.0, 7.24], "O101": [10.67, 9.74, 6.53], "O102": [1.69, 10.79, 5.66], "O103": [6.91, 2.06, 5.01], "O104": [10.45, 11.26, 4.11], "O105": [3.31, 0.96, -0.1], "O106": [8.13, 6.72, 1.45], "O107": [3.96, 8.71, 9.39], "O108": [11.02, 4.19, 2.27], "Ag109": [4.06, 6.19, 9.13]}}, "gap_in_hse06_ev": 5.72, "gap_in_r2scan_ev": 4.56, "levels": [{"charges": "+3/+2", "above_valence_edge_in_hse06_ev": 2.11, "below_conduction_edge_in_hse06_ev": 3.6, "above_valence_edge_in_r2scan_ev": 0.9, "notes_on_hse06": ["Here a carrier lies mainly on the film's atoms beyond the defect's first neighbours at charge +3, in a trap that the film has anyway or that the defect made."]}, {"charges": "+2/+1", "above_valence_edge_in_hse06_ev": 0.52, "below_conduction_edge_in_hse06_ev": 5.19, "above_valence_edge_in_r2scan_ev": 0.04}, {"charges": "+1/0", "above_valence_edge_in_hse06_ev": 4.47, "below_conduction_edge_in_hse06_ev": 1.25, "above_valence_edge_in_r2scan_ev": 3.61}, {"charges": "0/−1", "above_valence_edge_in_hse06_ev": 4.18, "below_conduction_edge_in_hse06_ev": 1.54, "above_valence_edge_in_r2scan_ev": 3.29}, {"charges": "+3/+1", "above_valence_edge_in_hse06_ev": 1.32, "below_conduction_edge_in_hse06_ev": 4.4, "above_valence_edge_in_r2scan_ev": 0.47, "notes_on_hse06": ["Here a carrier lies mainly on the film's atoms beyond the defect's first neighbours at charge +3, in a trap that the film has anyway or that the defect made."]}, {"charges": "+1/−1", "above_valence_edge_in_hse06_ev": 4.32, "below_conduction_edge_in_hse06_ev": 1.39, "above_valence_edge_in_r2scan_ev": 3.45}], "vertical_levels": [{"from_charge": "+2", "to_charge": "+1", "above_valence_edge_in_hse06_ev": 1.99, "below_conduction_edge_in_hse06_ev": 3.73}, {"from_charge": "0", "to_charge": "+1", "above_valence_edge_in_hse06_ev": 3.21, "below_conduction_edge_in_hse06_ev": 2.5}, {"from_charge": "0", "to_charge": "−1", "above_valence_edge_in_hse06_ev": 5.19, "below_conduction_edge_in_hse06_ev": 0.52}, {"from_charge": "−1", "to_charge": "0", "above_valence_edge_in_hse06_ev": 3.07, "below_conduction_edge_in_hse06_ev": 2.64}], "u_by_charge_in_hse06_ev": {"+1": 3.95, "0": -0.29}, "states_in_hse06": [{"charge": "+3", "unpaired_electrons": 0, "carriers": "some trapped elsewhere in the film", "lowest_of_the_charges_tried_at_fermi_levels": "below 1.32 eV", "formation_energy_in_r2scan_ev": -1.67, "correction_included_in_hse06_ev": 1.42, "bonds_of_the_added_Ag": "O at 2.41, O at 2.46, O at 2.47, O at 2.48 Å", "new_bonds_between_anions": ["O69–O70 at 1.47 Å"], "trapped_pairs": [{"what": "two holes, in a new bond", "mainly_on": [{"atom": "O69", "from_the_added_atom_angstrom": 6.9, "bonds": "O at 1.47, Hf at 2.17, Hf at 2.19, Hf at 2.52 Å"}, {"atom": "O70", "from_the_added_atom_angstrom": 6.3, "bonds": "O at 1.47, Hf at 2.26, Hf at 2.30, Hf at 2.37 Å"}]}], "other_minima": [{"uncorrected_energy_over_this_in_hse06_ev": 1.19, "unpaired_electrons": 2}, {"uncorrected_energy_over_this_in_hse06_ev": 1.27, "unpaired_electrons": 2}, {"uncorrected_energy_over_this_in_hse06_ev": 1.64, "unpaired_electrons": 0, "carriers": "on or beside the defect"}, {"uncorrected_energy_over_this_in_hse06_ev": 2.19, "unpaired_electrons": 0, "carriers": "on or beside the defect"}], "unpaired_electrons_tried_in_either_method": [0, 2], "starts": {"HSE06": 7, "r²SCAN": 22}, "largest_force_ev_per_angstrom": 0.042, "relaxed_positions_of_atoms_that_moved_over_0.15_angstrom": {"Hf3": [10.67, 9.32, 4.49], "Hf4": [8.56, 0.31, 9.84], "Hf7": [6.05, 2.74, 9.12], "Hf8": [9.85, 2.85, 8.45], "Hf10": [10.68, 4.08, 4.41], "Hf13": [7.56, 6.33, 8.43], "Hf15": [2.89, 3.37, 5.32], "Hf17": [4.61, 7.1, 6.04], "Hf19": [0.99, 6.31, 6.3], "Hf20": [1.19, 1.39, 0.42], "Hf23": [10.18, 8.98, 8.28], "Hf26": [8.67, 1.24, 4.96], "Hf29": [7.04, 9.25, 6.92], "Hf34": [6.17, 4.05, 5.8], "Hf36": [8.33, 6.51, 5.15], "O40": [9.3, 5.52, 3.66], "O41": [1.03, 7.71, 4.97], "O42": [0.74, 7.42, 10.49], "O48": [5.95, 7.44, 7.57], "O53": [0.23, 7.04, 8.06], "O54": [10.24, 0.11, 8.75], "O56": [2.83, 6.83, 7.25], "O57": [9.13, 7.31, 9.46], "O58": [3.63, 6.9, -0.07], "O59": [9.28, 2.64, 3.61], "O61": [0.18, 4.01, 8.35], "O62": [4.74, 3.46, 4.14], "O65": [0.14, 5.36, 0.57], "O68": [4.44, 5.08, 6.06], "O69": [9.96, 1.57, 6.67], "O70": [9.61, 2.91, 6.16], "O74": [5.38, 10.33, 7.39], "O75": [10.26, 5.71, 5.78], "O78": [7.26, 0.47, 3.3], "O81": [1.47, 4.83, 5.07], "O83": [8.12, -1.12, 8.38], "O84": [7.49, 5.27, 6.66], "O88": [0.85, 1.66, 9.01], "O89": [6.66, 5.44, 4.27], "O90": [5.78, 3.93, 1.47], "O92": [2.72, 3.31, 7.2], "O93": [9.03, 4.77, 8.8], "O95": [10.21, 9.74, -0.32], "O98": [1.24, 9.31, 8.67], "O100": [5.56, 2.89, 7.33], "O103": [6.92, 2.29, 5.13], "O108": [10.98, 4.15, 2.41], "Ag109": [4.31, 5.3, 8.53]}}, {"charge": "+2", "unpaired_electrons": 1, "carriers": "on or beside the defect", "formation_energy_in_r2scan_ev": -0.77, "correction_included_in_hse06_ev": 0.97, "bonds_of_the_added_Ag": "O at 2.13, O at 2.17, O at 2.26, O at 2.40, O at 2.47, O at 2.48 Å", "atoms_with_most_spin": [{"atom": "Ag109", "spin": 0.38}, {"atom": "O100", "spin": 0.25, "from_the_added_atom_angstrom": 2.2, "bonds": "Hf at 2.02, Hf at 2.06, Ag at 2.17 Å"}, {"atom": "O68", "spin": 0.25, "from_the_added_atom_angstrom": 2.1, "bonds": "Hf at 2.12, Ag at 2.13, Hf at 2.23, Hf at 2.39, Hf at 2.74 Å"}], "other_minima": [{"uncorrected_energy_over_this_in_hse06_ev": -0.46, "unpaired_electrons": 1, "carriers": "some trapped elsewhere in the film"}], "unpaired_electrons_tried_in_either_method": [1], "starts": {"HSE06": 3, "r²SCAN": 19}, "largest_force_ev_per_angstrom": 0.019, "relaxed_positions_of_atoms_that_moved_over_0.15_angstrom": {"Hf7": [6.02, 2.82, 9.38], "Hf9": [1.88, 3.35, 8.97], "Hf14": [4.01, 2.75, 0.8], "Hf23": [10.4, 8.93, 8.27], "O47": [3.88, 3.2, 9.59], "O50": [6.45, 4.9, 9.37], "O54": [10.59, -0.17, 9.12], "O68": [4.57, 5.06, 5.87], "O86": [3.57, 4.51, 1.89], "O90": [5.95, 3.62, 0.67], "O95": [10.08, 9.94, 0.19], "O100": [5.61, 3.2, 7.44], "Ag109": [4.39, 4.91, 7.99]}}, {"charge": "+1", "unpaired_electrons": 0, "carriers": "on or beside the defect", "lowest_of_the_charges_tried_at_fermi_levels": "above 1.32 eV and below 4.32 eV", "formation_energy_in_r2scan_ev": -0.73, "correction_included_in_hse06_ev": 0.38, "bonds_of_the_added_Ag": "O at 2.27, O at 2.32, O at 2.46 Å", "other_minima": [{"uncorrected_energy_over_this_in_hse06_ev": 0.06, "unpaired_electrons": 0}], "unpaired_electrons_tried_in_either_method": [0, 2], "starts": {"HSE06": 3, "r²SCAN": 16}, "largest_force_ev_per_angstrom": 0.013, "relaxed_positions_of_atoms_that_moved_over_0.15_angstrom": {"Hf7": [5.97, 2.81, 9.28], "Hf23": [10.38, 8.93, 8.26], "O47": [3.87, 3.15, 9.62], "O86": [3.56, 4.54, 1.91], "O90": [5.93, 3.6, 0.68], "O95": [10.07, 9.93, 0.18], "O100": [5.6, 3.11, 7.38], "Ag109": [4.37, 5.23, 8.39]}}, {"charge": "0", "unpaired_electrons": 1, "carriers": "on or beside the defect", "formation_energy_in_r2scan_ev": 2.88, "bonds_of_the_added_Ag": "O at 2.47, O at 2.49, O at 2.55, Hf at 2.96, Hf at 3.15 Å", "atoms_with_most_spin": [{"atom": "Ag109", "spin": 0.35}, {"atom": "Hf17", "spin": 0.11, "from_the_added_atom_angstrom": 3.0, "bonds": "O at 2.06, O at 2.08, O at 2.09, O at 2.19, O at 2.23, O at 2.30, O at 2.62, Ag at 2.96 Å"}], "unpaired_electrons_tried_in_either_method": [1], "starts": {"HSE06": 1, "r²SCAN": 18}, "largest_force_ev_per_angstrom": 0.017, "relaxed_positions_of_atoms_that_moved_over_0.15_angstrom": {"O50": [6.64, 4.61, 9.58], "O56": [2.93, 6.8, 7.21], "O95": [10.08, 9.91, 0.11], "Ag109": [4.44, 5.32, 8.49]}}, {"charge": "−1", "unpaired_electrons": 0, "carriers": "on or beside the defect", "lowest_of_the_charges_tried_at_fermi_levels": "above 4.32 eV", "formation_energy_in_r2scan_ev": 6.17, "correction_included_in_hse06_ev": -0.21, "bonds_of_the_added_Ag": "O at 2.54, Hf at 2.90, Hf at 2.99, Hf at 3.01 Å", "unpaired_electrons_tried_in_either_method": [0], "starts": {"HSE06": 1, "r²SCAN": 13}, "largest_force_ev_per_angstrom": 0.037, "relaxed_positions_of_atoms_that_moved_over_0.15_angstrom": {"Hf3": [10.69, 9.35, 4.46], "Hf7": [6.07, 2.8, 9.14], "Hf8": [9.46, 3.26, 7.75], "Hf10": [10.88, 3.96, 4.38], "Hf17": [4.71, 6.98, 6.24], "Hf18": [9.95, 5.95, 2.01], "Hf19": [1.04, 6.14, 6.19], "Hf23": [10.32, 8.92, 8.21], "O37": [8.72, 4.4, 1.24], "O40": [9.76, 5.84, 4.07], "O41": [0.99, 7.69, 4.94], "O48": [6.01, 7.97, 7.55], "O50": [6.79, 4.61, 9.66], "O53": [0.1, 6.89, 7.87], "O54": [10.54, -0.16, 9.01], "O56": [2.71, 6.75, 7.06], "O58": [3.32, 7.03, 0.09], "O61": [-0.07, 3.78, 9.04], "O70": [8.47, 3.48, 6.05], "O73": [10.42, 2.17, -0.31], "O75": [10.89, 4.74, 6.22], "O76": [8.03, 2.09, 8.74], "O92": [2.57, 3.6, 7.2], "O93": [8.88, 5.16, 8.33], "O95": [10.11, 9.96, 0.14], "O98": [1.37, 9.16, 8.3], "O100": [5.64, 3.07, 7.31], "O106": [8.17, 6.76, 1.59], "Ag109": [4.49, 5.49, 8.73]}}]}